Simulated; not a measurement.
{"formula": "NaCrSi2O6", "space_group": "C2/c", "property": "the elastic constants, and the bulk, shear and Young's moduli", "method": {"name": "small strains, starting from the crystal as relaxed in RPBE", "program": "our DFT code", "run_in": "RPBE", "as_run": ["Our DFT code strained the relaxed crystal, in RPBE."], "in_general": "The cell is strained slightly along each independent direction, its atoms are relaxed, and the elastic constants are read from the stresses, in the ground state's own method and magnetic order. The moduli are Hill's means for a dense polycrystal at 0 K. They say how a perfect crystal gives at first, and nothing of when it yields or breaks. Our DFT code, VASP or ABINIT gives the forces and stresses, and our own scripts fit the constants to them. Outside our DFT code they also relax the atoms, and they correct VASP's stress for its cutoff."}, "notes": ["Our DFT code strained the relaxed crystal, in RPBE."], "structure": {"cell": {"a": 9.82, "b": 8.898, "c": 5.387, "beta": 107.79}, "sites": [["Na", "4e", 0, 0.2015, 0.25], ["Cr", "4e", 0, 0.5951, 0.25], ["Si", "8f", 0.2089, 0.0907, 0.7696], ["O", "8f", 0.1135, 0.4209, 0.1353], ["O", "8f", 0.1389, 0.256, 0.7008], ["O", "8f", 0.1495, 0.007, 0.9921]], "relaxed_in": "RPBE", "starting_structure": "a measured one from the Crystallography Open Database"}, "values": {"bulk_modulus_in_GPa": 111, "shear_modulus_in_GPa": 69, "Young's_modulus_in_GPa": 171}, "notes_on_the_results": {"notes": ["Elastic constants in GPa (atoms relaxed under strains of about 1%, x along a and y in the plane of a and b): C₁₁ = 189, C₁₂ = 75.4, C₁₃ = 48.5, C₂₂ = 194, C₂₃ = 61.4, C₃₃ = 258, C₄₄ = 66.0, C₅₅ = 52.3, C₆₆ = 83.7, C₁₅ = 14.7, C₂₅ = 3.9, C₃₅ = 6.3, C₄₆ = −0.3.", "A polycrystal, by Hill's mean: bulk modulus 111 GPa, shear modulus 68.8 GPa, Young's modulus 171 GPa, Poisson's ratio 0.24."]}, "run_times": {"this_calculation": ["Our DFT code, RPBE relaxation in a fixed cell for the elastic constants, 9 runs (20 atoms, 90 k-points, spin-polarised): from 12 s (2 steps) to 74 s (5 steps) on 16 vCPUs, summing to 5.0 min."]}}